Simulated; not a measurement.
{"formula": "GaAs", "crystal": "GaAs", "space_group": "F-43m", "property": "how much a point defect lowers the lattice thermal conductivity", "of": {"defect": "Sn on As's site", "site": "4c (0.25, 0.25, 0.25)", "charge": -1, "unpaired_electrons": 0, "guest's_distance_from_that_site_in_r²SCAN_Å": 0.0, "masses_amu": {"Sn": 118.7, "As": 74.9}, "1e20_per_cm3_as_percent_of_the_atoms": 0.23}, "series": ["Defects on As's site in GaAs, at a charge of −1, as scatterers of heat", "Sn on As's site in GaAs, at each charge, as a scatterer of heat", "Sn on As's site in different crystals, at a charge of −1, as a scatterer of heat"], "method": {"programs": "VASP 6.6.1 for the forces, phono3py 4.13 for three-phonon scattering and the Boltzmann equation, FourPhonon 1.3 for four-phonon scattering, and our own scripts for the sum over the three lowest branches, isotope scattering (by Tamura's formula), relaxations, force constants and T-matrix", "steps": ["The defect's spin and starting structure were taken from a separate search of ours in VASP, among several structures.", "It was relaxed in r²SCAN in supercells of 64 and 216 sites, and from r²SCAN's structure in HSE06 and in PBEsol in 64, each at that method's own lattice constants, in a uniform background charge. Since one k-point can distort a defect in the small supercell, r²SCAN relaxed it there with 4 symmetric ones, and the force that one alone then leaves was taken out of the other two methods' relaxations. Its distances and stretching constants are given for the large supercell in r²SCAN, and for the small one in the other two.", "In each of those, force constants were calculated for the guest and its first neighbours, and for any far-moved or spin-bearing atoms and their neighbours, by moves of ±0.02 Å, with symmetry used for equivalent atoms. In r²SCAN's small supercell that was done for the nearest 17 atoms, out to about the second neighbours, and every method takes the outer ones' part from there. HSE06 and PBEsol take the change from the small supercell to the large one from r²SCAN. Further out, to about 11 Å, the change in the force constants comes from the defect's strain and the pure crystal's third-order constants.", "Each phonon's rate of scattering is the T-matrix's, which holds to all orders for one defect in an endless crystal (after Mingo and others, 2010). It's averaged over the defect's orientations, multiplied by the concentration, and added to the phonon's other rates. A rate that is given for a frequency is a weighted mean over the phonons within about 12% of it, each scaled to it as the fourth power (or within about 20% and as the square, for the pure crystal's). So near a sharp resonance it can be far from the rate at that very frequency. Mass and bonds interfere, so their separate parts don't add up to the whole. A resonance here is a frequency at which one scattering channel's phase shift rises through an odd multiple of π/2, where that channel scatters as strongly as it can. It may be sharp or very broad, and is counted only if the shift goes on by at least 0.1π before it falls back. The shifts are found with the crystal's spectrum smoothed over about 0.2% of its highest frequency, so a resonance that needs a sharper feature of that spectrum, such as a flat band's edge, isn't counted. In 200 tests on coarser grids of frequencies and wavevectors, 96% gave the same result within 3%. In the others the lowest resonance moved by up to 60%, or was found on only one grid.", "The pure crystal was relaxed in each method, at 0 K and with no thermal expansion. HSE06's was relaxed in r²SCAN with the hybrid's change in the forces and stress added, as found in a supercell of 64 atoms.", "Its harmonic force constants come from moving each atom by ±0.02 Å, in r²SCAN in a supercell of 216 atoms. HSE06's and PBEsol's are those, plus the method's own difference from r²SCAN in 64 atoms. Each supercell has one k-point, away from Γ, and a cutoff of 420 eV. The host's Ga has its d shell in the PAW core. The dipoles' long-range part has VASP's Born charges in PBEsol, and the electronic permittivity in r²SCAN from our DFT code. It's multiplied by 1.01 in HSE06 and 0.88 in PBEsol, as fitted to their distant force constants.", "Its third- and fourth-order constants were fitted to the forces in small, randomly shaken supercells, in r²SCAN and in PBEsol. HSE06 has no fit of its own. It takes r²SCAN's, with the third order multiplied by 1.03, the ratio of the two methods' cubic forces in one shaken supercell.", "The conductivity is the lattice's alone, with three-phonon, four-phonon and natural isotope scattering, and is a mean over directions unless one is named. Relaxation times were summed over a mesh of 29,791 wavevectors, except in the three lowest branches, which our own script summed over 6,000 distinct ones that crowd towards Γ. There the three- and four-phonon rates are interpolated, with the three-phonon ones near Γ calculated on meshes two and four times as fine. For longer waves than were calculated, both are taken to fall as the square of the frequency. What the full solution of the Boltzmann equation adds to the relaxation times' result was taken from a mesh of 9,261 wavevectors, and the tunnelling between branches was added."], "known_error": "This method missed our pass mark against measurements at 300 K. For 11 impurities that give few free carriers, r²SCAN's added thermal resistivity is typically off by a factor of 1.6, either way, where the mark was 1.5. The worst three are off by 2.5 to 3, and the conductivity itself typically by 22%. Of 21 pairs of their samples that differ clearly, 15 are in the right order. A twelfth impurity gave no result. It's much worse for dopants that give free carriers. For five in Si, 3C-SiC and GaN, the measured added resistivity is typically four times r²SCAN's, and can be far more, probably because the carriers' own scattering is left out. So these values aren't those of a crystal with that many free carriers. The change in the force constants is cut off beyond the nearest atoms, in every method alike. Against r²SCAN's own forces for a frozen sound wave, on ten dopants, that put the bonds' part of the scattering off by about 10% in the middle of the acoustic band, and by a typical factor of 1.5 (2.7 at worst) at the lowest frequencies tested, either way. Against published calculations of 12 defects, r²SCAN's added resistivity is within 40% for nine. For three shallow dopants it's about two to four times smaller than theirs, which we haven't explained."}, "results": {"r²SCAN": {"mean_conductivity_at_300_K_without_free_carriers_W_per_m_K": {"pure": 43.2, "1e17 per cm³": 43.1, "1e18 per cm³": 42.9, "1e19 per cm³": 41.1, "1e20 per cm³": 32.0, "1e21 per cm³": 17.6}, "defects_per_cm3_that_lower_it_by": {"a tenth": 2.4e+19, "half": 5.1e+20}, "with_1e20_defects_per_cm3": {"fall_at_300_K_percent": 26, "added_thermal_resistivity_at_300_K_m_K_per_kW": 8.0, "conductivity_at_300_K_with_part_of_the_scattering_W_per_m_K": {"the change of mass alone": 38.5, "the change of the bonds alone": 36.0}, "other_conductivities_W_per_m_K": {"at 200 K": {"pure": 70.5, "with_defects": 47.1}, "at 400 K": {"pure": 30.7, "with_defects": 24.3}, "at 600 K": {"pure": 19.0, "with_defects": 16.2}, "with boundaries that limit free paths to 20 nm, at 300 K": {"pure": 7.19, "with_defects": 6.08}, "with boundaries that limit free paths to 100 nm, at 300 K": {"pure": 16.6, "with_defects": 12.5}, "with boundaries that limit free paths to 1000 nm, at 300 K": {"pure": 31.2, "with_defects": 22.3}}, "below_which_half_of_the_heat_is_carried_by_relaxation_times_at_300_K": {"frequency_THz": {"pure": 1.8}, "free_path_nm": {"pure": 190}}, "mean_scattering_rates_of_phonons_at_300_K_per_ns": {"0.5 THz": {"by_the_defects": 0.012, "by_their_mass_alone": 0.0044, "by_their_bonds_alone": 0.0072, "in_the_pure_crystal": 2.2}, "1 THz": {"by_the_defects": 0.27, "by_their_mass_alone": 0.091, "by_their_bonds_alone": 0.15, "in_the_pure_crystal": 4.8}, "1.5 THz": {"by_the_defects": 3.5, "by_their_mass_alone": 0.81, "by_their_bonds_alone": 1.4, "in_the_pure_crystal": 9.0}, "2 THz": {"by_the_defects": 62, "by_their_mass_alone": 6.7, "by_their_bonds_alone": 27, "in_the_pure_crystal": 30}, "3 THz": {"by_the_defects": 35, "by_their_mass_alone": 4.8, "by_their_bonds_alone": 25, "in_the_pure_crystal": 49}, "4 THz": {"by_the_defects": 2.4, "by_their_mass_alone": 2.5, "by_their_bonds_alone": 0.87, "in_the_pure_crystal": 85}}}, "lowest_resonance": "none up to 4.7 THz, below which over 90% of the pure crystal's heat is carried", "the_guest's_neighbours": [{"to": "4 Ga", "distance_Å": 2.53, "stretching_constant_eV_per_Å2": 7.9}], "As's_neighbours_in_the_pure_crystal": [{"to": "4 Ga", "distance_Å": 2.46, "stretching_constant_eV_per_Å2": 5.9}], "principal_stiffnesses_against_moving_that_atom_alone_eV_per_Å2": {"Sn": [12.5, 12.5, 12.5], "As in the pure crystal": [11.4, 11.4, 11.4]}}, "HSE06": {"mean_conductivity_at_300_K_without_free_carriers_W_per_m_K": {"pure": 46.9, "1e17 per cm³": 46.9, "1e18 per cm³": 46.6, "1e19 per cm³": 44.5, "1e20 per cm³": 34.5, "1e21 per cm³": 18.8}, "defects_per_cm3_that_lower_it_by": {"a tenth": 2.3e+19, "half": 4.9e+20}, "with_1e20_defects_per_cm3": {"fall_at_300_K_percent": 27, "added_thermal_resistivity_at_300_K_m_K_per_kW": 7.7, "conductivity_at_300_K_with_part_of_the_scattering_W_per_m_K": {"the change of mass alone": 41.6, "the change of the bonds alone": 38.9}, "other_conductivities_W_per_m_K": {"at 200 K": {"pure": 76.5, "with_defects": 50.5}, "at 400 K": {"pure": 33.4, "with_defects": 26.2}, "at 600 K": {"pure": 20.8, "with_defects": 17.5}, "with boundaries that limit free paths to 20 nm, at 300 K": {"pure": 7.42, "with_defects": 6.26}, "with boundaries that limit free paths to 100 nm, at 300 K": {"pure": 17.3, "with_defects": 13.0}, "with boundaries that limit free paths to 1000 nm, at 300 K": {"pure": 33.3, "with_defects": 23.5}}, "below_which_half_of_the_heat_is_carried_by_relaxation_times_at_300_K": {"frequency_THz": {"pure": 1.8}, "free_path_nm": {"pure": 220}}, "mean_scattering_rates_of_phonons_at_300_K_per_ns": {"0.5 THz": {"by_the_defects": 0.011, "by_their_mass_alone": 0.0042, "by_their_bonds_alone": 0.007, "in_the_pure_crystal": 1.9}, "1 THz": {"by_the_defects": 0.25, "by_their_mass_alone": 0.085, "by_their_bonds_alone": 0.14, "in_the_pure_crystal": 4.4}, "1.5 THz": {"by_the_defects": 3.1, "by_their_mass_alone": 0.73, "by_their_bonds_alone": 1.3, "in_the_pure_crystal": 7.9}, "2 THz": {"by_the_defects": 59, "by_their_mass_alone": 6.3, "by_their_bonds_alone": 24, "in_the_pure_crystal": 27}, "3 THz": {"by_the_defects": 36, "by_their_mass_alone": 5.0, "by_their_bonds_alone": 25, "in_the_pure_crystal": 50}, "4 THz": {"by_the_defects": 2.2, "by_their_mass_alone": 2.2, "by_their_bonds_alone": 0.78, "in_the_pure_crystal": 70}}}, "lowest_resonance": "none up to 4.8 THz, below which over 90% of the pure crystal's heat is carried", "the_guest's_neighbours": [{"to": "4 Ga", "distance_Å": 2.52, "stretching_constant_eV_per_Å2": 8.3}], "As's_neighbours_in_the_pure_crystal": [{"to": "4 Ga", "distance_Å": 2.45, "stretching_constant_eV_per_Å2": 6.1}], "principal_stiffnesses_against_moving_that_atom_alone_eV_per_Å2": {"Sn": [12.6, 12.6, 12.6], "As in the pure crystal": [11.9, 11.9, 11.9]}}, "PBEsol": {"mean_conductivity_at_300_K_without_free_carriers_W_per_m_K": {"pure": 36.9, "1e17 per cm³": 36.9, "1e18 per cm³": 36.7, "1e19 per cm³": 34.8, "1e20 per cm³": 27.2, "1e21 per cm³": 15.8}, "defects_per_cm3_that_lower_it_by": {"a tenth": 2e+19, "half": 5.8e+20}, "with_1e20_defects_per_cm3": {"fall_at_300_K_percent": 26, "added_thermal_resistivity_at_300_K_m_K_per_kW": 9.7, "conductivity_at_300_K_with_part_of_the_scattering_W_per_m_K": {"the change of mass alone": 33.2, "the change of the bonds alone": 30.4}, "other_conductivities_W_per_m_K": {"at 200 K": {"pure": 61.0, "with_defects": 40.5}, "at 400 K": {"pure": 26.2, "with_defects": 20.5}, "at 600 K": {"pure": 16.1, "with_defects": 13.6}, "with boundaries that limit free paths to 20 nm, at 300 K": {"pure": 6.14, "with_defects": 5.21}, "with boundaries that limit free paths to 100 nm, at 300 K": {"pure": 13.6, "with_defects": 10.3}, "with boundaries that limit free paths to 1000 nm, at 300 K": {"pure": 25.8, "with_defects": 18.2}}, "below_which_half_of_the_heat_is_carried_by_relaxation_times_at_300_K": {"frequency_THz": {"pure": 1.6}, "free_path_nm": {"pure": 250}}, "mean_scattering_rates_of_phonons_at_300_K_per_ns": {"0.5 THz": {"by_the_defects": 0.018, "by_their_mass_alone": 0.0055, "by_their_bonds_alone": 0.012, "in_the_pure_crystal": 1.9}, "1 THz": {"by_the_defects": 0.46, "by_their_mass_alone": 0.12, "by_their_bonds_alone": 0.27, "in_the_pure_crystal": 5.0}, "1.5 THz": {"by_the_defects": 14, "by_their_mass_alone": 1.5, "by_their_bonds_alone": 4.3, "in_the_pure_crystal": 11}, "2 THz": {"by_the_defects": 75, "by_their_mass_alone": 8.5, "by_their_bonds_alone": 55, "in_the_pure_crystal": 44}, "3 THz": {"by_the_defects": 43, "by_their_mass_alone": 4.9, "by_their_bonds_alone": 35, "in_the_pure_crystal": 70}, "4 THz": {"by_the_defects": 3.2, "by_their_mass_alone": 3.4, "by_their_bonds_alone": 0.96, "in_the_pure_crystal": 130}}}, "lowest_resonance": "none up to 4.3 THz, below which over 90% of the pure crystal's heat is carried", "the_guest's_neighbours": [{"to": "4 Ga", "distance_Å": 2.53, "stretching_constant_eV_per_Å2": 7.8}], "As's_neighbours_in_the_pure_crystal": [{"to": "4 Ga", "distance_Å": 2.46, "stretching_constant_eV_per_Å2": 5.9}], "principal_stiffnesses_against_moving_that_atom_alone_eV_per_Å2": {"Sn": [11.6, 11.6, 11.6], "As in the pure crystal": [10.9, 10.9, 10.9]}}}, "agreement": "At 300 K, 1e20 of these defects per cm³ lower the mean conductivity by 26% in r²SCAN, 27% in HSE06 and 26% in PBEsol. So the methods roughly agree on the added resistivity, whose largest value is 1.26 times the smallest. Beside that of the As that it replaces, the guest's mean stiffness is 9% higher in r²SCAN, 6% higher in HSE06 and 7% higher in PBEsol. In every method the change of the bonds alone scatters more than that of mass. None of them has a resonance in the range that was searched.", "structure": {"host": {"cell_in_Å": {"r²SCAN": {"a": 5.672}, "HSE06": {"a": 5.667}, "PBEsol": {"a": 5.683}}, "sites_in_r²SCAN": [["Ga", "4a", 0.0, 0.0, 0.0], ["As", "4c", 0.25, 0.25, 0.25]], "starting_structure": "a measured one from the Crystallography Open Database"}, "the_guest's_place_in_r²SCAN_as_fractions_of_the_cell": [0.25, 0.25, 0.25], "nearby_atoms_in_r²SCAN_in_Å_from_the_guest_with_x_along_a_and_y_in_the_plane_of_a_and_b": [["Sn", 0.0, 0.0, 0.0], ["Ga", -1.46, -1.46, -1.47], ["Ga", 1.46, 1.46, -1.46], ["Ga", 1.47, -1.46, 1.46], ["Ga", -1.46, 1.47, 1.46], ["As", 2.87, 2.87, -0.01], ["As", -2.86, -2.86, -0.02], ["As", 0.01, 2.87, -2.87], ["As", 0.02, -2.86, 2.86], ["As", 2.87, 0.01, -2.87], ["As", -2.86, 0.02, 2.86], ["As", -2.87, -0.01, -2.87], ["As", 2.87, -0.01, 2.87], ["As", 2.87, -2.87, 0.01], ["As", -0.01, -2.87, -2.87], ["As", -2.87, 2.87, 0.01], ["As", -0.01, 2.87, 2.87]]}, "notes": {"on all the methods": ["These values are for this defect alone, spread at random, with no clusters or precipitates. The higher concentrations may be far more than the crystal can dissolve.", "A charged defect comes with free carriers or with other defects that balance its charge, and their own scattering is left out, as is any heat that carriers conduct. For a shallow dopant, the free carriers can scatter more than the dopant does.", "The charge's pull on the ions is included only within the supercell. In 16 tests in r²SCAN, carrying it on to 11 Å by Coulomb's law typically raised the added resistivity by about 10% (from −4 to +21%), so it's probably a little low here, unless other charges screen that pull. The rates at the lowest frequencies typically rose by half, and at most nearly threefold, while some others fell. In 56 more tests it moved the lowest resonance by over 10% in about a tenth, and at most by a factor of two.", "Spin–orbit coupling is left out.", "In r²SCAN, the added resistivity at 1e20 per cm³ changes by 0.92% without the finest mesh of wavevectors, by relaxation times, and by 10% if the second neighbours' own force constants come from the strain alone.", "The pure crystal's own force constants and scattering rates were calculated once beforehand, in 113 core-hours, which the runs below leave out.", "VASP prints its BRMIX warning once in a charged cell's first, rough run, since that starts from neutral atoms' density. That one is harmless."]}, "run_times": ["r²SCAN relaxation in VASP, 2 runs (64 to 216 atoms): 273 to 1,186 s each on 32 vCPUs (AMD EPYC).", "r²SCAN relaxation in VASP (64 atoms): 67 s on 16 vCPUs (AMD EPYC).", "r²SCAN force constants in VASP (64 atoms): 667 s on 16 vCPUs (AMD EPYC).", "the change in the force constants, and the supercell's stability, 4 runs: 1 to 2 s each on 4 vCPUs (AMD EPYC, Intel Xeon).", "r²SCAN force constants in VASP, 2 runs (216 atoms): 1,892 to 1,973 s each on 32 vCPUs (AMD EPYC).", "the T-matrix, and the Boltzmann equation in phono3py, 3 runs: 280 to 410 s each on 16 vCPUs (AMD EPYC, Intel Xeon).", "the scattering's phase shifts, for any resonances, 3 runs: 63 to 93 s each on 16 vCPUs (AMD EPYC).", "HSE06 relaxation in VASP (64 atoms): 311 s on 16 vCPUs (AMD EPYC).", "HSE06 force constants in VASP (64 atoms): 1,398 s on 16 vCPUs (AMD EPYC).", "PBEsol relaxation in VASP (64 atoms): 53 s on 16 vCPUs (AMD EPYC).", "PBEsol force constants in VASP (64 atoms): 165 s on 16 vCPUs (Intel Xeon)."]}